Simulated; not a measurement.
{"formula": "Ba2ScVO6", "space_group": "Fm-3m", "property": "spin–orbit splittings at the band edges", "method": {"name": "r²SCAN with spin–orbit coupling", "program": "dft", "known_error": "In our tests on 11 semiconductors with no atom heavier than tellurium, r²SCAN's split-off energies were typically 5% under the measured ones (in Carrier and Wei, arXiv:cond-mat/0403409), while its gaps are usually too narrow, and its spin splittings have had only one test against measurement (Sakano et al., arXiv:1205.3005)."}, "notes": ["The bands, and so the gap, were made self-consistent with spin–orbit coupling, with no atom moved.", "The crystal has an inversion, which with time reversal keeps every level twofold, so no band's spins are split.", "The remaining notes are on the crystal's structure and ground state.", "The gap in r²SCAN is typically 20 to 30% too narrow, by our tests."], "structure": {"cell": {"a": 8.047}, "sites": [["Ba", "8c", 0.25, 0.25, 0.25], ["Sc", "4a", 0, 0, 0], ["V", "4b", 0.5, 0.5, 0.5], ["O", "24e", 0.2638, 0, 0]], "relaxed_in": "r²SCAN", "starting_structure": "a calculated one from the Alexandria database"}, "values": {"r²SCAN_gap_without_the_coupling_eV": 1.67, "r²SCAN_gap_with_the_coupling_eV": 1.66, "valence_top_at": "Γ", "conduction_bottom_at": "X", "valence_spin_splitting_meV": 0, "valence_spin_splitting_coefficient_α_eV_Å": 0, "conduction_spin_splitting_meV": 0, "conduction_spin_splitting_coefficient_α_eV_Å": 0}, "ground_state": {"method": "r²SCAN", "program": "dft", "energy_above_hull_meV_per_atom": 83, "magnetic_order": "none"}, "notes_on_the_results": {"notes": ["Without the coupling, the valence edge at Γ is a threefold level. With it, the second pair of levels there lies under 1 meV lower than the first, and the third 18 meV lower. The closest fit to one threefold level has a split-off energy of 18 meV. That doesn't count as a value, since without the coupling another level lies only 162 meV beyond it, and may be among those pairs.", "Without the coupling, the conduction edge isn't a threefold level that lies clear of the other bands, so it gets no split-off energy."]}, "run_times": {"this_property": ["r²SCAN+SOC single point with band energies (10 atoms, 4×4×4 k-mesh, with a search for the band edges over many further k-points): 4 s on 16 vCPUs (AMD EPYC)."]}}